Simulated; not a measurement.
{"formula": "NiPd2As4", "space_group": "C2/m", "property": "relaxed structure and formation energy", "method": {"name": "r²SCAN", "program": "dft", "known_error": "On compounds other than oxides and halides in our tests, it missed measured formation enthalpies by 0.06 eV per atom and volumes by 1.6% on average. Its competing phases and elements may have used any of our builds. Put on one zero, their energies agreed within 0.13 meV per atom in nine of ten, but about one magnetic run in fifty ended in another state."}, "notes": ["A learned potential took the relaxation's first steps, and DFT finished it. No distortion of lower symmetry was looked for, except any that an order of spins or orbitals brings, so the crystal may be unstable against one.", "The hull is built from a list of measured and predicted phases of these elements, in the same method. Most of those were relaxed by a learned potential and then loosely by DFT, which in a few left the potential's cell as it was.", "In our tests the cohesive energies of 22 transition metals missed by 0.4 eV per atom on average, and a compound carries its elements' errors in proportion.", "The states at the Fermi level are averaged over about 0.1 eV.", "A label such as As1 counts that element's sites, in the structure's order.", "Our list of phases has no other structure of this formula, so none was compared."], "values": {"formation_energy_eV_per_atom": -0.263, "energy_above_hull_meV_per_atom": 83, "cohesive_energy_eV_per_atom": 3.74, "band_gap_eV": 0.0, "states_at_fermi_level_per_eV_per_atom": 0.38, "unenhanced_sommerfeld_coefficient_mJ_per_K2_per_mol_of_atoms": 0.9, "density_g_per_cm3": 8.08, "volume_Å3_per_atom": 16.78, "magnetic_order": "none", "dimensions_of_bonding": 3, "is_polar": false, "nearest_neighbours_Å": {"Ni–As": 2.37, "Pd–As": 2.48}, "neighbours": {"Ni": "6 As (2 at 2.37 and 4 at 2.41 Å) and 2 Pd at 2.87 Å [NiAs₆ octahedron, angles 81 to 99°]", "Pd": "6 As at 2.48 to 2.69 Å and 1 Ni at 2.87 Å [PdAs₆ octahedron, angles 79 to 102°]", "As1": "1 Ni at 2.37 Å, 3 Pd (2 at 2.48 and 1 at 2.61 Å) and 1 As at 2.55 Å", "As2": "2 Ni at 2.41 Å and 3 Pd (1 at 2.54 and 2 at 2.69 Å)"}, "shortest_distances_of_other_pairs_Å": {"Pd–Pd": 3.19, "Ni–Ni": 3.67}, "lowest_mixture_of_other_formulas": [{"formula": "PdAs2", "space_group": "Pa-3", "share_of_atoms": 0.629, "formation_energy_eV_per_atom": -0.345, "structure_is_from": "the Materials Project"}, {"formula": "NiPd2As2", "space_group": "Ibam", "share_of_atoms": 0.191, "formation_energy_eV_per_atom": -0.381, "structure_is_by_analogy": true}, {"formula": "Ni11As8", "space_group": "P4_12_12", "share_of_atoms": 0.181, "formation_energy_eV_per_atom": -0.309, "structure_is_from": "the Materials Project"}], "energy_above_that_mixture_meV_per_atom": 83}, "structure": {"cell": {"a": 11.76, "b": 3.673, "c": 6.132, "beta": 117.56}, "sites": [["Ni", "2a", 0, 0, 0], ["Pd", "4i", 0.2727, 0, 0.3108], ["As", "4i", 0.0879, 0, 0.4338], ["As", "4i", 0.373, 0, 0.0227]], "relaxed_in": "r²SCAN", "before_relaxation": {"source": "a calculated one from the Alexandria database", "space_group": "C2/m", "cell": {"a": 11.877, "b": 3.709, "c": 6.191, "beta": 117.72}, "sites": [["Ni", "2a", 0, 0, 0], ["Pd", "4i", 0.2715, 0, 0.3119], ["As", "4i", 0.0872, 0, 0.4326], ["As", "4i", 0.3724, 0, 0.024]]}}, "notes_on_the_results": {"notes": ["Through its 6 As, Ni shares faces with 2 Pd, edges with 2 Ni, and corners with 12 Pd. Through its 6 As, Pd shares a face with 1 Ni, edges with 6 Pd, and corners with 6 Ni.", "The formation energy is relative to ferromagnetic fcc Ni, fcc Pd (ferromagnetic in r²SCAN, unlike the real metal; the moments lower that metal by about 10 meV per Pd atom) and black As (not its usual form).", "No lower state came from starting with parallel or opposed spins."]}, "run_times": {"relaxation_and_ground_state": ["The learned potential PET-OMat, first guess at the structure, which DFT may not use (7 atoms): 15 s on 4 vCPUs (AMD EPYC).", "r²SCAN single point, 7 runs (7 atoms): from 11 s (288 k-points, light settings) to 25 s (288 k-points, spin-polarised, light settings) on 4 vCPUs (AMD EPYC), summing to 2.0 min.", "r²SCAN single point, 5 runs: from 11 s (14 atoms, 180 k-points, spin-polarised, light settings) to 23 s (14 atoms, 144 k-points, spin-polarised, light settings) on 16 vCPUs (AMD EPYC), summing to 83 s.", "r²SCAN relaxation, 2 runs (7 atoms): 12 s (320 k-points, 7 steps) and 20 s (784 k-points, 5 steps) on 16 vCPUs (AMD EPYC).", "r²SCAN single point with band energies (7 atoms, 384 k-points, bands at 541 k-points): 13 s on 16 vCPUs (AMD EPYC).", "Together these used 43 vCPU-minutes."]}}